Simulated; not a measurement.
{"formula": "Ba12Pd5Au", "space_group": "C2/m", "property": "plasma frequency and Fermi velocity", "method": {"name": "r²SCAN+rVV10", "program": "The DFT code and BoltzTraP2 26.3.1", "known_error": "In our tests on 28 metals, its plasma frequencies missed the measured ones by 13% in the median and were mostly too high, most of all in the magnets Fe and FeSn, at 1.7 and 2.6 times the measured."}, "notes": ["BoltzTraP2 interpolated the bands from 621 irreducible k-points. The sums over the Fermi surface are at 300 K, without spin–orbit coupling. The plasma frequency is Drude's, unscreened. All electrons are taken to have one mean free path λ, which isn't calculated. Correlations that make electrons heavier are left out."], "structure": {"cell": {"a": 7.943, "b": 13.759, "c": 15.242, "beta": 79.96}, "sites": [["Ba", "4i", 0.1964, 0, 0.3837], ["Ba", "4i", 0.3723, 0, 0.8845], ["Ba", "8j", 0.1286, 0.1666, 0.1134], ["Ba", "8j", 0.2102, 0.3288, 0.3836], ["Pd", "2a", 0, 0, 0], ["Pd", "4g", 0, 0.3341, 0], ["Pd", "4h", 0, 0.1667, 0.5], ["Au", "2d", 0, 0.5, 0.5]], "relaxed_in": "r²SCAN+rVV10", "starting_structure": "a calculated one from the Alexandria database"}, "values": {"plasma_frequency_eV": 2.09, "rms_fermi_velocity_1e5_m_per_s": 3.66, "resistivity_times_mean_free_path_1e-16_ohm_m2": 42.6, "lowest_plasma_frequency_eV": 1.83, "highest_plasma_frequency_eV": 2.52, "resistivity_times_mean_free_path_along_best_axis_1e-16_ohm_m2": 30.8, "resistivity_times_mean_free_path_along_worst_axis_1e-16_ohm_m2": 53.3}, "ground_state": {"method": "r²SCAN+rVV10", "program": "dft", "energy_above_hull_meV_per_atom": 5, "magnetic_order": "none"}, "notes_on_the_results": {"notes": ["The plasma frequency is 2.52 eV at 3° from c, 1.86 at 3° from the normal to the bc plane and 1.83 along b, with a root mean square of 2.09. On their own k-mesh, these sums have 0.57 states per eV and atom at the Fermi level.", "The resistivity times λ is 30.8 × 10⁻¹⁶ Ω m² at 3° from c, 52.1 at 3° from the normal to the bc plane and 53.3 along b, with a harmonic mean of 42.6."]}, "run_times": {"this_property": ["r²SCAN+rVV10 single point with band energies, 7 runs (18 atoms, 60 k-points): from 25 s (bands at 34 k-points) to 2.4 min (bands at 621 k-points) on 16 vCPUs (AMD EPYC), summing to 9.3 min.", "BoltzTraP2, band interpolation and Boltzmann transport, 4 runs (18 atoms): from 2 s (12 bands, 34 irreducible k-points) to 3 s (13 bands, 621 irreducible k-points) on 4 vCPUs (Intel Xeon), summing to 9 s.", "Together these used 2.5 vCPU-hours."]}}